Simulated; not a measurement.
{"formula": "Lu2O3", "space_group": "Ia-3", "property": "electric field gradients and quadrupole couplings", "method": {"name": "r²SCAN", "program": "dft", "known_error": "In our tests on 74 crystals, 83 quadrupole couplings of various elements lay typically 10% from the measured ones, and within 25% four times in five, though small ones can be far off."}, "notes": ["The gradients are for atoms at rest. Vzz is the tensor's principal value of largest size. A coupling is the size of eQVzz/h, for the isotope's tabulated quadrupole moment Q (Stone, IAEA, INDC(NDS)-0833, 2021). A site's number counts its element's sites in the structure's order.", "Spin–orbit coupling is left out, which can move the gradients at and beside Lu. In our tests it moved some heavy elements' by next to nothing, and Bi's in Bi₂Se₃ by over half.", "The remaining notes are on the crystal's structure and ground state.", "The gap in r²SCAN is typically 20 to 30% too narrow, by our tests."], "caution": "The crystal's structure or ground state is in some doubt; see the notes after the results.", "structure": {"cell": {"a": 10.358}, "sites": [["Lu", "8a", 0, 0, 0], ["Lu", "24d", 0.2831, 0, 0.25], ["O", "48e", 0.0975, 0.1417, 0.6298]], "relaxed_in": "r²SCAN", "starting_structure": "a calculated one from the Materials Project"}, "values": {"sites": {"Lu1": {"Vzz_1e21_V_per_m2": 26.2, "asymmetry": 0.0, "isotope": "175Lu", "quadrupole_coupling_size_MHz": 2211, "highest_NQR_line_MHz": 474}, "Lu2": {"Vzz_1e21_V_per_m2": -14.0, "asymmetry": 0.47, "isotope": "175Lu", "quadrupole_coupling_size_MHz": 1184, "highest_NQR_line_MHz": 248}, "O": {"Vzz_1e21_V_per_m2": 1.51, "asymmetry": 0.4, "Vzz_axis": "at 79° to its shortest bond (to Lu)", "isotope": "17O", "quadrupole_coupling_size_MHz": 0.932, "highest_NQR_line_MHz": 0.271}}}, "ground_state": {"method": "r²SCAN", "program": "dft", "energy_above_hull_meV_per_atom": 0, "magnetic_order": "none"}, "notes_on_the_results": {"notes": ["By Löwdin's projections, O's p orbital along the axis of Vzz holds 1.66 electrons, and the two across it 1.68 each on average. These counts move charge from anions to cations, so they compare only between sites with like neighbours, and to about 0.03 electron. So small an imbalance says little about the gradient.", "The remaining notes are on the crystal's structure and ground state.", "Learned potentials relaxed some other structures of this formula and put them higher, and DFT didn't calculate them, so one may still be lower."]}, "run_times": {"this_property": ["r²SCAN single point with electric field gradients (40 atoms, 5×5×5 k-mesh): 21 s on 16 vCPUs (AMD EPYC).", "r²SCAN single point (40 atoms, 5×5×5 k-mesh): 55 s on 16 vCPUs (AMD EPYC).", "Together these used 20 vCPU-minutes."]}}